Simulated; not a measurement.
{"property": "migration barrier, by several methods", "host": "ZnS", "host_structure": "zinc-blende", "defect": "interstitial Na", "charge": 1, "unpaired_electrons": 0, "definition": "The highest point of the lowest path that was found on which the guest can travel without end in at least one direction, counted from the defect's lowest form (a form is a relaxed local minimum), at a fixed charge and spin. As for diffusion in equilibrium, the path needn't pass through that form, though a guest that starts there has to get out of it first. The guest may take a host atom's site while that atom stays beside it (within 3.3 Å for the lowest form, unless the path has a lower one, and about 4.7 Å on the way, or 0.3 Å more in the larger cell). It leaves out the energy to form the defect, and any trapping at others. That path is r²SCAN's, for travel in all three dimensions. Only this charge was tried. It needn't be the stable one at a given Fermi level.", "in_every_method": "The structures are r²SCAN's, in fixed supercells on the host's r²SCAN lattice, and the other methods' values are at those. A method shares the doubts of those that it builds on. There is no zero-point, thermal or spin–orbit term, and the two functionals have no added dispersion term. The values are for supercells with no spin polarisation, and a state with opposite moments on two parts of the defect can be lower. A charged cell has a uniform background, and no correction, which would nearly cancel in a barrier.", "check_against_measurements": "Only the two functionals were set against measurements of anything like this defect. The search can miss a lower form or path, which no later method would mend, and a measured barrier can include trapping or be along a harder direction.", "methods": [{"method": "r²SCAN", "program": "dft", "how": "Plane-wave PAW DFT, on the host's r²SCAN lattice, with the supercell fixed and all atoms free. Forms were relaxed from many starts and joined by climbing-image elastic bands, in r²SCAN at 420 eV, in 64 sites with 2×2×2 k-points. The search then went on from its low forms and hops in 216 sites with one mean-value k-point. In all it took 45 relaxations and 13 bands in r²SCAN. r²SCAN's barrier is from single points on the deciding structures, at 520 eV with 2×2×2 k-points. Those runs were made earlier, and aren't among the times below.", "known_error": "It missed 10 loosely measured barriers of interstitials, most in nitrides, by 0.43 eV on average (at worst 1.15 too low).", "barrier_eV": 0.98}, {"method": "HSE06", "program": "dft", "how": "r²SCAN's value, plus the change from r²SCAN to HSE06 in self-consistent single points, in 64 sites at 520 eV with 2×2×2 k-points.", "known_error": "With its own structures it did about as well as r²SCAN on those.", "barrier_eV": 0.99}, {"method": "RPA+ on r²SCAN's orbitals", "program": "dft", "how": "r²SCAN's value, plus the change from r²SCAN to exact exchange with random-phase correlation and a local short-range correction, evaluated once on r²SCAN's orbitals. That is for the whole cell of 64 sites at 500 eV, without the cores' correlation, at the one k-point (½, ½, 0).", "known_error": "It wasn't checked on this sort of defect, and was no nearer than r²SCAN to other guests' measured barriers. Another k-point moved its change by up to 0.24 eV in a test with a small gap, and by 0.03 or less in four others.", "barrier_eV": 1.03, "each_run_with_its_scf": ["13.9 minutes on 32 vCPUs, with 18 GiB", "15.5 minutes on 32 vCPUs, with 18 GiB"]}, {"method": "RPA+ on HSE06's orbitals", "program": "dft", "how": "HSE06's value, plus the change from HSE06 to exact exchange with random-phase correlation and a local short-range correction, evaluated once on HSE06's orbitals. That is for the whole cell of 64 sites at 500 eV, without the cores' correlation, at the one k-point (½, ½, 0).", "known_error": "It wasn't checked on this sort of defect, and was no nearer than r²SCAN to other guests' measured barriers. Other k-points moved its change by up to 0.05 eV in five hops in Si and Ge.", "barrier_eV": 1.03, "each_run_with_its_scf": ["17.7 minutes on 32 vCPUs, with 24 GiB", "17.6 minutes on 32 vCPUs, with 24 GiB"]}, {"method": "CCSD(T) embedded in RPA+", "program": "dft", "how": "The value in RPA+ on HSE06's orbitals, plus the change when coupled cluster with singles, doubles and perturbative triples replaces it for a region around the defect, in the same cell and at the same k-point. It keeps about 8 to 11 virtual natural orbitals for each occupied one, with an MP2 correction for more. The rest of the crystal stays in RPA+.", "known_error": "It wasn't checked on this sort of defect, and was no nearer than r²SCAN to other guests' measured barriers. A larger region or more virtual orbitals moved it by up to 0.03 eV in five simple closed-shell hops.", "why_null": "It wasn't run, since a region of whole shells, with all the nearest neighbours of the atoms that change, would have over about 48 occupied orbitals, the limit that was set for these machines' memory.", "barrier_eV": null}], "structures": {"about": "r²SCAN's places in the smaller cell, in Å, of the atoms near the change, at the minimum and then at the saddle, where like atoms are paired by nearness. The saddle needn't lie beside the minimum, so the arrows needn't show a single hop, and an atom's periodic image may be nearer to the guest than the place that is shown.", "unit_cell_ang": [[5.389, 0.0, 0.0], [0.0, 5.389, 0.0], [0.0, 0.0, 5.389]], "supercell_ang": [[0.0, -10.778, 0.0], [-10.778, 0.0, 0.0], [0.0, 0.0, -10.778]], "atoms": ["Na 0.00 0.00 0.00 → -0.73 -0.71 -0.73", "S -2.69 0.00 0.00 → -2.84 0.08 0.10", "S 0.00 0.00 -2.69 → 0.10 0.09 -2.84", "S 0.00 -2.69 0.00 → 0.09 -2.82 0.09", "Zn -1.49 -1.48 1.48 → -1.59 -1.31 1.64", "Zn 1.49 -1.49 -1.49 → 1.64 -1.58 -1.31", "Zn 1.49 1.49 1.49 → 1.34 1.33 1.34", "Zn -1.48 1.49 -1.49 → -1.27 1.67 -1.62", "S 0.00 2.69 0.00 → 0.00 2.70 -0.02", "S 0.00 0.00 2.69 → -0.02 -0.01 2.70", "S 2.70 0.00 0.00 → 2.70 -0.02 -0.01"]}, "run_times": ["r²SCAN single point, in the DFT code, 2 runs (65 atoms): 22 to 23 s each on 16 vCPUs (AMD EPYC).", "HSE06 single point, in the DFT code, 2 runs (65 atoms): 116 s each on 16 vCPUs (AMD EPYC).", "RPA+ single point on r²SCAN's orbitals, in the DFT code, 2 runs (65 atoms): 838 to 933 s each on 32 vCPUs (AMD EPYC).", "RPA+ single point on HSE06's orbitals, in the DFT code, 2 runs (65 atoms): 1,060 to 1,063 s each on 32 vCPUs (AMD EPYC)."]}